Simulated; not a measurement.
{"series": "Guests in place of Ti at 0.4 and 5.1 Å in TiSi(210)", "what_changes": "the guest", "about": "These values are gathered from the members' own records, and the series may have further members that aren't given here. A pair of members is compared in the methods that have both. The methods disagree on it if two put it in opposite orders, each by more than any stated margin, and it's otherwise too close to tell if one is within that margin. Signs are counted likewise. A percentage is null where the mean size is within the margin. Agreement between methods doesn't show that they're right.", "quantities": [{"quantity": "the formation energy at the inner site, in eV", "methods_and_checks": ["Plane-wave PAW DFT in VASP 6.6.1, with its usual datasets at 450 eV. rev-vdW-DF2 made the structures, from the proposals of the learned potential PET-MAD. RPBE, BEEF-vdW and r²SCAN+rVV10 are single points on those, with all lengths scaled to each one's own lattice. The face is an ideal one, in a small cell with no other defect, and energies are electronic unless they say otherwise. The outer site is that element's outermost, and the inner one the deepest that was calculated on the same sublattice, each with its depth under the face's outermost atoms. B, C, N, O, P, S, the halogens, Ga, As, In and Sb are counted from their hydrides less H2, H from H2, Mn from its free atom, and the rest from their solids. Our check against measurements, mostly quoted ones, had only lone atoms in pure metals, with no halogen and only two on a lattice site. It added the interstitials' zero-point energies. For the deepest H's energy against the enthalpy of solution in the bulk, in 14 cases (H), rev-vdW-DF2 was off by a mean 0.11 eV (24% of their mean size), and by 21% in the changes between them, which met our mark. The first figure is 42% in RPBE, 52% in BEEF-vdW and 23% in r²SCAN+rVV10. For the face's state against the deepest, beside the enthalpy of segregation, in 15 cases (C, S, Si and H), rev-vdW-DF2 was off by a mean 0.29 eV (23% of their mean size), and by 56% in the changes between them, which missed our mark. The first figure is 25% in RPBE, 25% in BEEF-vdW and 30% in r²SCAN+rVV10. Those on a lattice site were off by 0.70 eV (50%) and 0.75 eV (79%), against measurements that we had marked beforehand as weak."], "members": [{"member": "H", "note": "At 0.4 Å the guest lies 2.1 Å off the site, at the side of the vacancy, whose own cost these energies include. At 5.1 Å the guest lies 2.0 Å off the site, at the side of the vacancy, whose own cost these energies include.", "rev-vdW-DF2": 3.19, "RPBE": 3.26, "BEEF-vdW": 3.44, "r²SCAN+rVV10": 3.45}, {"member": "B", "note": "At 0.4 Å the guest lies 1.3 Å off the site, beside or over the vacancy, rather than in it. At 5.1 Å the guest lies 1.7 Å off the site, beside or over the vacancy, rather than in it. The state at 3.1 Å isn't the lowest that was found. A structure with the guest over 2.4 Å from the site lies 0.83 eV lower, in rev-vdW-DF2 on the structures' mesh, and such structures weren't sought for themselves.", "rev-vdW-DF2": 2.67, "RPBE": 2.91, "BEEF-vdW": 2.94, "r²SCAN+rVV10": 3.07}, {"member": "C", "note": "At 0.4 Å the guest lies 1.6 Å off the site, beside or over the vacancy, rather than in it. At 5.1 Å the guest lies 1.5 Å off the site, beside or over the vacancy, rather than in it. The state at 0.8 Å may be a magnet, as its test with spin gave no usable energy. The state at 0.8 Å isn't the lowest that was found. A structure with the guest over 2.4 Å from the site lies 0.51 eV lower, in rev-vdW-DF2 on the structures' mesh, and such structures weren't sought for themselves.", "rev-vdW-DF2": 5.46, "RPBE": 5.9, "BEEF-vdW": 5.75, "r²SCAN+rVV10": 6.05}, {"member": "N", "note": "At 0.4 Å the guest lies 1.6 Å off the site, beside or over the vacancy, rather than in it. At 5.1 Å the guest lies 1.7 Å off the site, beside or over the vacancy, rather than in it.", "rev-vdW-DF2": 3.7, "RPBE": 4.23, "BEEF-vdW": 4.08, "r²SCAN+rVV10": 4.19}, {"member": "O", "note": "At 0.4 Å the guest lies 2.1 Å off the site, beside or over the vacancy, rather than in it. At 5.1 Å the guest lies 1.7 Å off the site, beside or over the vacancy, rather than in it. The state at 0.4 Å isn't the lowest that was found. A structure with the guest over 2.4 Å from the site lies 1.02 eV lower, in rev-vdW-DF2 on the structures' mesh, and such structures weren't sought for themselves. The state at 0.8 Å isn't the lowest that was found. A structure with the guest over 2.4 Å from the site lies 1.02 eV lower, in rev-vdW-DF2 on the structures' mesh, and such structures weren't sought for themselves.", "rev-vdW-DF2": 3.15, "RPBE": 3.67, "BEEF-vdW": 3.5, "r²SCAN+rVV10": 3.54}, {"member": "F", "note": "At 0.4 Å the guest lies 2.3 Å off the site, beside or over the vacancy, rather than in it. At 5.1 Å the guest lies 1.7 Å off the site, beside or over the vacancy, rather than in it. The state at 0.8 Å isn't the lowest that was found. A structure with the guest over 2.4 Å from the site lies 0.81 eV lower, in rev-vdW-DF2 on the structures' mesh, and such structures weren't sought for themselves.", "rev-vdW-DF2": 3.86, "RPBE": 4.25, "BEEF-vdW": 4.12, "r²SCAN+rVV10": 4.13}, {"member": "Mg", "rev-vdW-DF2": 2.3, "RPBE": 2.27, "BEEF-vdW": 2.35, "r²SCAN+rVV10": 2.46}, {"member": "Al", "rev-vdW-DF2": 2.7, "RPBE": 2.64, "BEEF-vdW": 2.69, "r²SCAN+rVV10": 2.9}, {"member": "Si", "note": "The state at 3.1 Å has one of the film's atoms 1.4 Å off its site, so its energy includes that rearrangement.", "rev-vdW-DF2": 3.88, "RPBE": 3.81, "BEEF-vdW": 3.93, "r²SCAN+rVV10": 4.31}, {"member": "P", "note": "At 5.1 Å the guest lies 0.8 Å off the site, beside or over the vacancy, rather than in it. The state at 3.1 Å isn't the lowest that was found. A structure with one of the film's atoms moved by over 1.5 Å lies 0.15 eV lower, in rev-vdW-DF2 on the structures' mesh, and such structures weren't sought for themselves.", "rev-vdW-DF2": 3.17, "RPBE": 3.59, "BEEF-vdW": 3.41, "r²SCAN+rVV10": 3.72}, {"member": "Sc"}, {"member": "Ni", "rev-vdW-DF2": 2.15, "RPBE": 2.06, "BEEF-vdW": 2.09, "r²SCAN+rVV10": 2.42}, {"member": "Cu", "rev-vdW-DF2": 2.86, "RPBE": 2.75, "BEEF-vdW": 2.84, "r²SCAN+rVV10": 3.11}, {"member": "Zn", "rev-vdW-DF2": 3.15, "RPBE": 3.05, "BEEF-vdW": 3.15, "r²SCAN+rVV10": 3.36}, {"member": "Ga", "rev-vdW-DF2": 2.06, "RPBE": 2.29, "BEEF-vdW": 2.22, "r²SCAN+rVV10": 2.26}, {"member": "Ge", "rev-vdW-DF2": 4.07, "RPBE": 3.99, "BEEF-vdW": 4.15, "r²SCAN+rVV10": 4.55}, {"member": "As", "rev-vdW-DF2": 3.04, "RPBE": 3.46, "BEEF-vdW": 3.27, "r²SCAN+rVV10": 3.66}, {"member": "Br", "rev-vdW-DF2": 5.62, "RPBE": 6.25, "BEEF-vdW": 6.12, "r²SCAN+rVV10": 6.29}, {"member": "Zr", "rev-vdW-DF2": -0.03, "RPBE": -0.07, "BEEF-vdW": -0.03, "r²SCAN+rVV10": -0.04}, {"member": "Nb"}, {"member": "Mo"}, {"member": "Ru", "rev-vdW-DF2": 1.37, "RPBE": 1.25, "BEEF-vdW": 1.24, "r²SCAN+rVV10": 1.42}, {"member": "Rh", "rev-vdW-DF2": 1.22, "RPBE": 1.1, "BEEF-vdW": 1.13, "r²SCAN+rVV10": 1.31}, {"member": "Pd", "rev-vdW-DF2": 1.73, "RPBE": 1.65, "BEEF-vdW": 1.77, "r²SCAN+rVV10": 1.92}, {"member": "Ag", "rev-vdW-DF2": 3.26, "RPBE": 3.22, "BEEF-vdW": 3.39, "r²SCAN+rVV10": 3.55}, {"member": "In", "rev-vdW-DF2": 1.95, "RPBE": 2.31, "BEEF-vdW": 2.14, "r²SCAN+rVV10": 2.16}, {"member": "Sn", "note": "At 0.4 Å the guest lies 1.3 Å off the site, beside or over the vacancy, rather than in it.", "rev-vdW-DF2": 4.56, "RPBE": 4.54, "BEEF-vdW": 4.66, "r²SCAN+rVV10": 4.89}, {"member": "Sb", "note": "At 0.4 Å the guest lies 2.1 Å off the site, beside or over the vacancy, rather than in it.", "rev-vdW-DF2": 3.47, "RPBE": 3.83, "BEEF-vdW": 3.67, "r²SCAN+rVV10": 4.03}, {"member": "I", "note": "The state at 3.1 Å isn't the lowest that was found. A structure with one of the film's atoms moved by over 1.5 Å lies 0.57 eV lower, in rev-vdW-DF2 on the structures' mesh, and such structures weren't sought for themselves.", "rev-vdW-DF2": 6.12, "RPBE": 6.74, "BEEF-vdW": 6.58, "r²SCAN+rVV10": 6.9}, {"member": "Hf", "RPBE": 0.09, "r²SCAN+rVV10": 0.08}, {"member": "W", "note": "The state at 0.4 Å wasn't fully relaxed, and has a force of 0.05 eV/Å.", "rev-vdW-DF2": 1.39, "RPBE": 1.33, "BEEF-vdW": 1.31, "r²SCAN+rVV10": 1.45}, {"member": "Pt", "rev-vdW-DF2": 1.73, "RPBE": 1.63, "BEEF-vdW": 1.73, "r²SCAN+rVV10": 1.87}]}, {"quantity": "the energy at the outer site over that at the inner, in eV", "methods_and_checks": ["Plane-wave PAW DFT in VASP 6.6.1, with its usual datasets at 450 eV. rev-vdW-DF2 made the structures, from the proposals of the learned potential PET-MAD. RPBE, BEEF-vdW and r²SCAN+rVV10 are single points on those, with all lengths scaled to each one's own lattice. The face is an ideal one, in a small cell with no other defect, and energies are electronic unless they say otherwise. The outer site is that element's outermost, and the inner one the deepest that was calculated on the same sublattice, each with its depth under the face's outermost atoms. B, C, N, O, P, S, the halogens, Ga, As, In and Sb are counted from their hydrides less H2, H from H2, Mn from its free atom, and the rest from their solids. Our check against measurements, mostly quoted ones, had only lone atoms in pure metals, with no halogen and only two on a lattice site. It added the interstitials' zero-point energies. For the deepest H's energy against the enthalpy of solution in the bulk, in 14 cases (H), rev-vdW-DF2 was off by a mean 0.11 eV (24% of their mean size), and by 21% in the changes between them, which met our mark. The first figure is 42% in RPBE, 52% in BEEF-vdW and 23% in r²SCAN+rVV10. For the face's state against the deepest, beside the enthalpy of segregation, in 15 cases (C, S, Si and H), rev-vdW-DF2 was off by a mean 0.29 eV (23% of their mean size), and by 56% in the changes between them, which missed our mark. The first figure is 25% in RPBE, 25% in BEEF-vdW and 30% in r²SCAN+rVV10. Those on a lattice site were off by 0.70 eV (50%) and 0.75 eV (79%), against measurements that we had marked beforehand as weak."], "members": [{"member": "H", "note": "At 0.4 Å the guest lies 2.1 Å off the site, at the side of the vacancy, whose own cost these energies include. At 5.1 Å the guest lies 2.0 Å off the site, at the side of the vacancy, whose own cost these energies include.", "rev-vdW-DF2": -1.23, "RPBE": -1.16, "BEEF-vdW": -1.33, "r²SCAN+rVV10": -1.28}, {"member": "B", "note": "At 0.4 Å the guest lies 1.3 Å off the site, beside or over the vacancy, rather than in it. At 5.1 Å the guest lies 1.7 Å off the site, beside or over the vacancy, rather than in it. The state at 3.1 Å isn't the lowest that was found. A structure with the guest over 2.4 Å from the site lies 0.83 eV lower, in rev-vdW-DF2 on the structures' mesh, and such structures weren't sought for themselves.", "rev-vdW-DF2": -1.43, "RPBE": -1.32, "BEEF-vdW": -1.44, "r²SCAN+rVV10": -1.49}, {"member": "C", "note": "At 0.4 Å the guest lies 1.6 Å off the site, beside or over the vacancy, rather than in it. At 5.1 Å the guest lies 1.5 Å off the site, beside or over the vacancy, rather than in it. The state at 0.8 Å may be a magnet, as its test with spin gave no usable energy. The state at 0.8 Å isn't the lowest that was found. A structure with the guest over 2.4 Å from the site lies 0.51 eV lower, in rev-vdW-DF2 on the structures' mesh, and such structures weren't sought for themselves.", "rev-vdW-DF2": -1.29, "RPBE": -1.22, "BEEF-vdW": -1.33, "r²SCAN+rVV10": -1.33}, {"member": "N", "note": "At 0.4 Å the guest lies 1.6 Å off the site, beside or over the vacancy, rather than in it. At 5.1 Å the guest lies 1.7 Å off the site, beside or over the vacancy, rather than in it.", "rev-vdW-DF2": -1.13, "RPBE": -1.04, "BEEF-vdW": -1.14, "r²SCAN+rVV10": -1.14}, {"member": "O", "note": "At 0.4 Å the guest lies 2.1 Å off the site, beside or over the vacancy, rather than in it. At 5.1 Å the guest lies 1.7 Å off the site, beside or over the vacancy, rather than in it. The state at 0.4 Å isn't the lowest that was found. A structure with the guest over 2.4 Å from the site lies 1.02 eV lower, in rev-vdW-DF2 on the structures' mesh, and such structures weren't sought for themselves. The state at 0.8 Å isn't the lowest that was found. A structure with the guest over 2.4 Å from the site lies 1.02 eV lower, in rev-vdW-DF2 on the structures' mesh, and such structures weren't sought for themselves.", "rev-vdW-DF2": -1.48, "RPBE": -1.62, "BEEF-vdW": -1.64, "r²SCAN+rVV10": -1.51}, {"member": "F", "note": "At 0.4 Å the guest lies 2.3 Å off the site, beside or over the vacancy, rather than in it. At 5.1 Å the guest lies 1.7 Å off the site, beside or over the vacancy, rather than in it. The state at 0.8 Å isn't the lowest that was found. A structure with the guest over 2.4 Å from the site lies 0.81 eV lower, in rev-vdW-DF2 on the structures' mesh, and such structures weren't sought for themselves.", "rev-vdW-DF2": -2.83, "RPBE": -2.9, "BEEF-vdW": -2.97, "r²SCAN+rVV10": -2.93}, {"member": "Mg", "rev-vdW-DF2": -1.51, "RPBE": -1.36, "BEEF-vdW": -1.46, "r²SCAN+rVV10": -1.55}, {"member": "Al", "rev-vdW-DF2": -1.6, "RPBE": -1.46, "BEEF-vdW": -1.53, "r²SCAN+rVV10": -1.66}, {"member": "Si", "note": "The state at 3.1 Å has one of the film's atoms 1.4 Å off its site, so its energy includes that rearrangement.", "rev-vdW-DF2": -1.86, "RPBE": -1.74, "BEEF-vdW": -1.83, "r²SCAN+rVV10": -2.01}, {"member": "P", "note": "At 5.1 Å the guest lies 0.8 Å off the site, beside or over the vacancy, rather than in it. The state at 3.1 Å isn't the lowest that was found. A structure with one of the film's atoms moved by over 1.5 Å lies 0.15 eV lower, in rev-vdW-DF2 on the structures' mesh, and such structures weren't sought for themselves.", "rev-vdW-DF2": -1.73, "RPBE": -1.66, "BEEF-vdW": -1.74, "r²SCAN+rVV10": -1.83}, {"member": "Sc", "rev-vdW-DF2": -0.47, "RPBE": -0.48, "BEEF-vdW": -0.49, "r²SCAN+rVV10": -0.54}, {"member": "Ni", "rev-vdW-DF2": -1.33, "RPBE": -1.25, "BEEF-vdW": -1.31, "r²SCAN+rVV10": -1.39}, {"member": "Cu", "rev-vdW-DF2": -1.53, "RPBE": -1.44, "BEEF-vdW": -1.52, "r²SCAN+rVV10": -1.6}, {"member": "Zn", "rev-vdW-DF2": -1.79, "RPBE": -1.68, "BEEF-vdW": -1.78, "r²SCAN+rVV10": -1.84}, {"member": "Ga", "rev-vdW-DF2": -2.04, "RPBE": -1.92, "BEEF-vdW": -2.03, "r²SCAN+rVV10": -2.11}, {"member": "Ge", "rev-vdW-DF2": -2.1, "RPBE": -1.98, "BEEF-vdW": -2.11, "r²SCAN+rVV10": -2.22}, {"member": "As", "rev-vdW-DF2": -1.99, "RPBE": -1.92, "BEEF-vdW": -2.0, "r²SCAN+rVV10": -2.13}, {"member": "Zr", "rev-vdW-DF2": -0.07, "RPBE": -0.08, "BEEF-vdW": -0.08, "r²SCAN+rVV10": -0.13}, {"member": "Nb", "rev-vdW-DF2": 0.14, "RPBE": 0.12, "BEEF-vdW": 0.16, "r²SCAN+rVV10": 0.14}, {"member": "Mo", "rev-vdW-DF2": -0.2, "BEEF-vdW": -0.17}, {"member": "Ru", "rev-vdW-DF2": -1.03, "RPBE": -1.01, "BEEF-vdW": -1.01, "r²SCAN+rVV10": -1.07}, {"member": "Rh", "rev-vdW-DF2": -1.28, "RPBE": -1.24, "BEEF-vdW": -1.26, "r²SCAN+rVV10": -1.32}, {"member": "Pd", "rev-vdW-DF2": -1.49, "RPBE": -1.45, "BEEF-vdW": -1.49, "r²SCAN+rVV10": -1.57}, {"member": "Ag", "rev-vdW-DF2": -1.82, "RPBE": -1.79, "BEEF-vdW": -1.86, "r²SCAN+rVV10": -1.9}, {"member": "In", "rev-vdW-DF2": -2.48, "RPBE": -2.38, "BEEF-vdW": -2.48, "r²SCAN+rVV10": -2.5}, {"member": "Sn", "note": "At 0.4 Å the guest lies 1.3 Å off the site, beside or over the vacancy, rather than in it.", "rev-vdW-DF2": -2.8, "RPBE": -2.7, "BEEF-vdW": -2.83, "r²SCAN+rVV10": -2.77}, {"member": "Sb", "note": "At 0.4 Å the guest lies 2.1 Å off the site, beside or over the vacancy, rather than in it.", "rev-vdW-DF2": -2.99, "RPBE": -2.85, "BEEF-vdW": -3.03, "r²SCAN+rVV10": -3.23}, {"member": "Hf", "rev-vdW-DF2": 0.04, "RPBE": 0.01, "BEEF-vdW": 0.04, "r²SCAN+rVV10": 0.02}, {"member": "W", "note": "The state at 0.4 Å wasn't fully relaxed, and has a force of 0.05 eV/Å.", "rev-vdW-DF2": -0.2, "RPBE": -0.2, "BEEF-vdW": -0.16}, {"member": "Pt", "rev-vdW-DF2": -1.75, "RPBE": -1.71, "BEEF-vdW": -1.75, "r²SCAN+rVV10": -1.86}]}]}